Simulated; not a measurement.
{"formula": "CdZnSe2", "space_group": "P3m1", "property": "point defect", "of": {"defect": "interstitial Cd"}, "method": {"name": "HSE06 supercell at one k-point, with the atoms held where r²SCAN+rVV10 left them after a search in PBEsol, and corrected for its size", "program": "VASP 6.6.1, with our DFT code for the band gap and the permittivities, and pydefect 0.10.1 for the correction"}, "notes": ["Charges from +2 to 0 were calculated, in a supercell of 48 atoms whose images lie 10.7 Å apart. There, at one mean-value k-point, away from Γ, VASP relaxed seven defect structures with PBEsol, and then, with r²SCAN+rVV10, the best at each charge that the defect held. A relaxation stops, often at its first step in the second functional, once it is predicted to gain under 4 meV more in the first or 8 meV in the second, and that gain is counted. One that runs out of steps may have up to 50 meV left. The size correction (after Kumagai and Oba) uses a static permittivity of 9.5 to 9.7 by axis.", "Only its likeliest places were calculated, so a lower one may have been missed. Only the nearest neighbours are listed, so longer bonds may be left out.", "A shallow level's depth isn't the hybrid's own, since the model takes its mass and permittivity from the study in r²SCAN.", "The remaining notes are on the crystal's structure and ground state.", "The gap in r²SCAN+rVV10 is typically 20 to 30% too narrow, by our tests."], "caution": "Some of these results are doubtful; see the notes after them.", "values": {"host_band_gap_eV": 1.76, "stable_charges": [2, 1, 0], "further_charges_may_be_stable": true, "transition_levels": [{"charges": "+2/+1", "above_valence_band_eV": 1.68, "below_conduction_band_eV": 0.07, "kind": "shallow donor"}, {"charges": "+1/0", "above_valence_band_eV": 1.73, "below_conduction_band_eV": 0.02}]}, "structure": {"cell": {"a": 4.13, "c": 6.857}, "sites": [["Cd", "1a", 0, 0, 0], ["Zn", "1b", "1/3", "2/3", 0.492], ["Se", "1a", 0, 0, 0.3836], ["Se", "1b", "1/3", "2/3", 0.8476]], "relaxed_in": "r²SCAN+rVV10", "starting_structure": "a calculated one from the Open Quantum Materials Database"}, "ground_state": {"method": "r²SCAN+rVV10", "program": "our DFT code", "energy_above_hull_meV_per_atom": 29, "magnetic_order": "none"}, "notes_on_the_results": {"notes": ["VASP then ran HSE06 on three of the defect's structures and on the perfect cell, with the atoms held. Those are the states that were stable in r²SCAN or might become so, and the hybrid hasn't tested any other charge. The valence-band top is the perfect cell's highest level, moved by r²SCAN's step from its k-point to the true top, and the gap of 1.8 eV is HSE06's by our DFT code.", "As the Fermi level rises through the gap, the defect's charge goes from +2 to +1, then 0. (+2/+1) is shallow: no deeper state of its electron was found, and a hydrogen-like model with a calculated band mass of 0.12 free-electron masses binds it by roughly 0.074 eV. (+1/0) lies 1.73 eV above the valence-band top and 0.02 eV below the conduction-band bottom. No negative state was found to be stable in the gap.", "Counting from the valence-band top, the study from r²SCAN+rVV10's energies, in the same gap, has (+2/0) at 1.55 eV.", "At a charge of +2, it has 6 Se at 2.72 to 3.05 Å and 3 Zn at 2.87 Å. At a charge of 0, it has 3 Cd at 2.84 Å, 4 Se at 2.89 to 3.45 Å and 3 Zn at 3.12 Å.", "No run was made at a negative charge, since the search stops where PBEsol shows no level of the defect's own for more electrons, so such a state isn't ruled out.", "The remaining notes are on the crystal's structure and ground state.", "Another structure of this formula, one built by analogy in space group I-42d, lies 25 meV per atom below the crystal."], "on_the_method": {"known_error": "This sort of defect wasn't checked systematically, but donors' levels deeper than 0.1 eV were 0.3 eV from measured ones on average, and anion vacancies' 0.5 eV."}}, "run_times": {"this_property": ["Our DFT code, r²SCAN single point, 2 runs (4 atoms): 5 s (144 k-points) and 8 s (450 k-points) on 4 vCPUs (AMD EPYC).", "Our DFT code, r²SCAN single point with band energies, 2 runs (4 atoms, 144 k-points): 7 s (bands at 4 k-points) and 10 s (bands at 82 k-points) on 4 vCPUs (AMD EPYC).", "Our DFT code, HSE06 single point (4 atoms, 196 k-points): 22 s on 16 vCPUs (Intel Xeon).", "Our DFT code, r²SCAN single point with band energies (4 atoms, 240 k-points, bands at 4 k-points): 9 s on 4 vCPUs (Intel Xeon).", "Our DFT code, r²SCAN DFPT Γ-point phonons, permittivity and Born charges with their ground state (4 atoms, 288 k-points, 648-point k-mesh for the density and further k-points of its own for the field's response): 41 s on 16 vCPUs (Intel Xeon).", "pydefect, finite-size charge corrections, 9 runs: 2 to 3 s each on 4 vCPUs, summing to 21 s.", "Its runs, timed or not, include those on the perfect crystal, and the semilocal search for the defect's structures."]}}